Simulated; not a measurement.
{"series": "Permittivity and gap: a (hkl) superlattice of perovskite SrTiO₃ and SrZrO₃, with 1 and 3 planes of cations in turn, stress-free", "what_changes": "the layers' plane", "about": "These values are gathered from the members' own records, and the series may have further members that aren't given here. A pair of members is compared in the methods that have both. The methods disagree on it if two put it in opposite orders, each by more than any stated margin, and it's otherwise too close to tell if one is within that margin. Signs are counted likewise. A percentage is null where the mean size is within the margin. Agreement between methods doesn't show that they're right.", "quantities": [{"quantity": "1000 over the static permittivity normal to the layers", "methods_and_checks": ["DFT in VASP at 0 K, in small ordered cells, from structures that the learned potential PET-MAD proposed. Each functional has its own relaxations. A ferroelectric cell's permittivity is that of one frozen domain. So a dopant or strain that makes it more polar can lower it here, and yet raise it at room temperature, by bringing the Curie point nearer. No such permittivity has a check against measurements. Of the checks against measurements that bear on such cells, r²SCAN+rVV10 passed 2 and missed none, as the members' records say. None was of a superlattice. Undoped SrTiO₃ is slightly ferroelectric here in r²SCAN+rVV10 and PBEsol, but not in the LDA, so a change that undoes this can raise its permittivity. The real crystal isn't polar even when cold, because of its ions' quantum motion, which is left out here."], "members": [{"member": "(001)", "note": "By formal charges, its ions' shifts give a polarisation in µC/cm² of 7.3 in r²SCAN+rVV10, 7.6 in PBEsol and 6.9 in the LDA. Its own record lists a doubt.", "r²SCAN+rVV10": 23.7, "PBEsol": 19.5, "LDA": 21.8}, {"member": "(110)", "note": "By formal charges, its ions' shifts give a polarisation in µC/cm² of 7.6 in r²SCAN+rVV10, 7.9 in PBEsol and 7.4 in the LDA. Its own record lists a doubt.", "r²SCAN+rVV10": 22.5, "PBEsol": 20.5, "LDA": 23.2}, {"member": "(111)", "r²SCAN+rVV10": 21.6, "PBEsol": 19.2, "LDA": 22.5}], "agreement": {"margin": 0.4, "all methods": {"on_each_member's_sign": {"agree": 3, "disagree": 0}, "on_each_pair's_order": {"agree": 1, "disagree": 2}}, "PBEsol against r²SCAN+rVV10": {"on_each_member's_sign": {"agree": 3, "disagree": 0}, "on_each_pair's_order": {"agree": 1, "disagree": 1, "too_close_to_tell": 1}, "mean_difference": -2.87, "mean_absolute_difference_as_percent_of_the_mean_size": 12.7, "mean_absolute_difference_in_changes_between_members_as_percent_of_their_mean_size": 104.8}, "LDA against r²SCAN+rVV10": {"on_each_member's_sign": {"agree": 3, "disagree": 0}, "on_each_pair's_order": {"agree": 1, "disagree": 2}, "mean_difference": -0.1, "mean_absolute_difference_as_percent_of_the_mean_size": 5.2, "mean_absolute_difference_in_changes_between_members_as_percent_of_their_mean_size": 133.3}}}, {"quantity": "1000 over the mean static permittivity", "methods_and_checks": ["DFT in VASP at 0 K, in small ordered cells, from structures that the learned potential PET-MAD proposed. Each functional has its own relaxations. A ferroelectric cell's permittivity is that of one frozen domain. So a dopant or strain that makes it more polar can lower it here, and yet raise it at room temperature, by bringing the Curie point nearer. No such permittivity has a check against measurements. Of the checks against measurements that bear on such cells, r²SCAN+rVV10 passed 2 and missed none, as the members' records say. None was of a superlattice. Undoped SrTiO₃ is slightly ferroelectric here in r²SCAN+rVV10 and PBEsol, but not in the LDA, so a change that undoes this can raise its permittivity. The real crystal isn't polar even when cold, because of its ions' quantum motion, which is left out here."], "members": [{"member": "(001)", "note": "By formal charges, its ions' shifts give a polarisation in µC/cm² of 7.3 in r²SCAN+rVV10, 7.6 in PBEsol and 6.9 in the LDA. Its own record lists a doubt.", "r²SCAN+rVV10": 26.9, "PBEsol": 23.1, "LDA": 25.4}, {"member": "(110)", "note": "By formal charges, its ions' shifts give a polarisation in µC/cm² of 7.6 in r²SCAN+rVV10, 7.9 in PBEsol and 7.4 in the LDA. Its own record lists a doubt.", "r²SCAN+rVV10": 26.3, "PBEsol": 24.0, "LDA": 26.8}, {"member": "(111)", "r²SCAN+rVV10": 19.4, "PBEsol": 17.3, "LDA": 20.9}], "agreement": {"margin": 0.4, "all methods": {"on_each_member's_sign": {"agree": 3, "disagree": 0}, "on_each_pair's_order": {"agree": 2, "disagree": 1}}, "PBEsol against r²SCAN+rVV10": {"on_each_member's_sign": {"agree": 3, "disagree": 0}, "on_each_pair's_order": {"agree": 2, "disagree": 1}, "mean_difference": -2.73, "mean_absolute_difference_as_percent_of_the_mean_size": 11.3, "mean_absolute_difference_in_changes_between_members_as_percent_of_their_mean_size": 22.7}, "LDA against r²SCAN+rVV10": {"on_each_member's_sign": {"agree": 3, "disagree": 0}, "on_each_pair's_order": {"agree": 2, "disagree": 1}, "mean_difference": 0.167, "mean_absolute_difference_as_percent_of_the_mean_size": 4.8, "mean_absolute_difference_in_changes_between_members_as_percent_of_their_mean_size": 40.0}}}, {"quantity": "the permittivity between fields of ±1 MV/cm normal to the layers", "methods_and_checks": ["DFT in VASP at 0 K, in small ordered cells, from structures that the learned potential PET-MAD proposed. Each functional has its own relaxations. For such cells it has no check against measurements."], "members": [{"member": "(001)", "note": "Its own record lists a doubt.", "r²SCAN+rVV10": 42.0, "PBEsol": 50.7, "LDA": 46.0}, {"member": "(110)", "note": "Its own record lists a doubt.", "r²SCAN+rVV10": 44.4, "PBEsol": 49.2, "LDA": 42.6}, {"member": "(111)", "r²SCAN+rVV10": 46.1, "PBEsol": 51.6, "LDA": 44.3}], "agreement": {"margin": 1.3, "all methods": {"on_each_member's_sign": {"agree": 3, "disagree": 0}, "on_each_pair's_order": {"agree": 1, "disagree": 2}}, "PBEsol against r²SCAN+rVV10": {"on_each_member's_sign": {"agree": 3, "disagree": 0}, "on_each_pair's_order": {"agree": 1, "disagree": 1, "too_close_to_tell": 1}, "mean_difference": 6.33, "mean_absolute_difference_as_percent_of_the_mean_size": 14.3, "mean_absolute_difference_in_changes_between_members_as_percent_of_their_mean_size": 95.1}, "LDA against r²SCAN+rVV10": {"on_each_member's_sign": {"agree": 3, "disagree": 0}, "on_each_pair's_order": {"agree": 1, "disagree": 2}, "mean_difference": 0.133, "mean_absolute_difference_as_percent_of_the_mean_size": 5.7, "mean_absolute_difference_in_changes_between_members_as_percent_of_their_mean_size": 141.5}}}, {"quantity": "the gap, in eV", "methods_and_checks": ["DFT in VASP at 0 K, in small ordered cells, from structures that the learned potential PET-MAD proposed. Each functional has its own relaxations, but for the hybrids and any G₀W₀, which are on the r²SCAN+rVV10 structures. Of the checks against measurements that bear on such cells, HSE06 passed 1 and missed none, as the members' records say. None was of a superlattice."], "members": [{"member": "(001)", "note": "Its own record lists a doubt.", "r²SCAN+rVV10": 3.37, "PBEsol": 3.0, "LDA": 2.89, "HSE06": 4.54, "dielectric-dependent hybrid": 4.88}, {"member": "(110)", "note": "Its own record lists a doubt.", "r²SCAN+rVV10": 3.6, "PBEsol": 3.15, "LDA": 3.17, "HSE06": 4.77, "dielectric-dependent hybrid": 5.1}, {"member": "(111)", "r²SCAN+rVV10": 3.45, "PBEsol": 3.01, "LDA": 3.04, "HSE06": 4.6, "dielectric-dependent hybrid": 4.88}], "agreement": {"margin": 0.02, "all methods": {"on_each_member's_sign": {"agree": 3, "disagree": 0}, "on_each_pair's_order": {"agree": 2, "disagree": 0, "too_close_to_tell": 1}}, "PBEsol against r²SCAN+rVV10": {"on_each_member's_sign": {"agree": 3, "disagree": 0}, "on_each_pair's_order": {"agree": 2, "disagree": 0, "too_close_to_tell": 1}, "mean_difference": -0.42, "mean_absolute_difference_as_percent_of_the_mean_size": 12.1, "mean_absolute_difference_in_changes_between_members_as_percent_of_their_mean_size": 34.8}, "LDA against r²SCAN+rVV10": {"on_each_member's_sign": {"agree": 3, "disagree": 0}, "on_each_pair's_order": {"agree": 3, "disagree": 0}, "mean_difference": -0.44, "mean_absolute_difference_as_percent_of_the_mean_size": 12.7, "mean_absolute_difference_in_changes_between_members_as_percent_of_their_mean_size": 30.4}, "HSE06 against r²SCAN+rVV10": {"on_each_member's_sign": {"agree": 3, "disagree": 0}, "on_each_pair's_order": {"agree": 3, "disagree": 0}, "mean_difference": 1.16, "mean_absolute_difference_as_percent_of_the_mean_size": 33.5, "mean_absolute_difference_in_changes_between_members_as_percent_of_their_mean_size": 8.7}, "dielectric-dependent hybrid against r²SCAN+rVV10": {"on_each_member's_sign": {"agree": 3, "disagree": 0}, "on_each_pair's_order": {"agree": 2, "disagree": 0, "too_close_to_tell": 1}, "mean_difference": 1.48, "mean_absolute_difference_as_percent_of_the_mean_size": 42.6, "mean_absolute_difference_in_changes_between_members_as_percent_of_their_mean_size": 34.8}}}]}